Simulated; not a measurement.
{"material": "amorphous Ti₈₈Sr₁₂ oxide", "nominal_atomic_percent": {"O": 65.28, "Sr": 4.17, "Ti": 30.56}, "how_its_cells_were_made": "The learned potential PET-MAD-S 1.6 cooled 6 melts of about 99 atoms (starting temperature 2900 to 3300 K) at 64 to 73 K/ps, with its pressure corrected to DFT's, to 45% of their starting temperature, and then to 300 K in a few ps. VASP, in r²SCAN+rVV10 without spin, then relaxed each glass's atoms and volume at 0 K. Springs kept the hot anions from pairing. So fast a quench leaves more disorder than a real glass has, and the composition may really crystallise or unmix.", "cell": "Number 3 of 6. One cell's values scatter about the glass's.", "atoms_in_the_cell": {"O": 64, "Sr": 4, "Ti": 30}, "structure": {"method": "A learned potential's quench, last relaxed in r²SCAN+rVV10 by our DFT code.", "cubic_cell_side_angstrom": 10.563, "positions_angstrom": {"O": [[7.73, 9.87, 5.6], [9.62, 7.2, 4.63], [5.02, 6.99, 5.87], [1.02, 10.23, 0.35], [9.1, 6.97, 1.92], [9.15, 5.98, 8.53], [2.99, 0.64, 4.04], [2.27, 7.99, 4.86], [2.14, 2.27, 1.38], [7.27, 2.22, 10.02], [3.51, 10.06, 1.77], [4.91, 2.85, 9.26], [2.53, 3.16, 9.65], [0.83, 3.37, 4.03], [3.33, 0.38, 9.91], [3.54, 3.16, 3.51], [9.3, 8.2, 7.19], [4.81, 2.09, 1.2], [3.13, 2.52, 5.94], [9.45, 4.58, 5.46], [8.19, 1.36, 4.04], [4.36, 1.14, 7.56], [10.55, 1.81, 10.0], [7.25, 5.0, 3.66], [1.61, 8.92, 8.49], [6.83, 7.17, 9.94], [9.07, 8.55, 9.95], [6.19, 10.47, 2.5], [4.12, 5.63, 3.65], [4.22, 8.99, 7.98], [9.37, 3.31, 8.57], [1.76, 1.3, 8.23], [1.54, 5.8, 9.23], [0.87, 6.23, 2.79], [3.88, 4.46, 7.25], [1.19, 9.0, 2.83], [7.06, 1.07, 7.65], [6.74, 8.54, 7.83], [2.62, 10.25, 6.25], [6.73, 4.41, 8.13], [2.81, 5.04, 1.07], [0.07, 9.67, 5.41], [9.19, 9.61, 2.6], [5.13, 4.77, 0.38], [1.02, 7.72, 0.35], [5.9, 10.21, 10.17], [9.64, 1.42, 6.45], [4.2, 7.8, 0.09], [9.28, 2.19, 1.65], [5.67, 1.66, 4.91], [10.5, 4.59, 0.14], [0.61, 0.83, 3.55], [5.6, 4.5, 5.47], [7.97, 4.4, 0.33], [0.42, 5.89, 6.86], [6.85, 7.84, 4.27], [9.99, 10.47, 8.37], [0.97, 3.48, 7.36], [5.2, 9.82, 5.27], [3.11, 7.42, 2.24], [5.85, 6.78, 2.15], [7.4, 6.39, 6.55], [2.26, 5.24, 5.22], [4.82, 6.46, 8.42]], "Sr": [[7.63, 2.98, 6.02], [7.36, 8.51, 1.37], [9.34, 4.63, 2.72], [2.65, 6.99, 7.23]], "Ti": [[4.97, 0.31, 1.14], [2.21, 8.87, 1.37], [2.94, 10.22, 8.18], [4.39, 6.41, 1.26], [3.84, 4.14, 5.01], [2.41, 6.56, 3.76], [5.34, 8.03, 9.15], [6.03, 6.14, 3.99], [1.23, 5.82, 0.47], [9.49, 0.81, 2.89], [9.31, 10.06, 6.56], [2.02, 2.17, 3.25], [8.16, 7.56, 8.72], [3.77, 3.43, 0.45], [1.76, 1.41, 10.32], [5.96, 1.14, 8.9], [0.65, 4.25, 5.69], [6.49, 4.0, 9.87], [9.26, 6.5, 6.22], [3.36, 2.85, 7.89], [8.99, 2.9, 10.51], [6.65, 0.28, 4.28], [0.2, 9.2, 9.63], [6.25, 8.39, 5.89], [10.08, 7.86, 2.99], [10.48, 1.81, 8.01], [5.7, 5.55, 7.07], [4.07, 0.83, 5.58], [1.68, 9.83, 4.63], [0.03, 4.89, 8.59]]}}, "density": {"method": "The volume that VASP's r²SCAN+rVV10 gave after the learned potential's quench.", "known_error": "It was 4% from the measured density (root mean square) in 45 oxide glasses and dense films.", "g_per_cm3": 3.96}, "thermal_conductivity": {"method": "Calculated by the harmonic theory of Allen and Feldman, in r²SCAN+rVV10 without spin, by our plane-wave PAW DFT code. That relaxed the cell's atoms again at its volume, to 0.003 eV/Å, and found its force constants by perturbation theory, at 500 eV and Γ. They were interpolated to 4×4×4 wavevectors, with the long-ranged forces of the Born charges. A mode's diffusivity sums its couplings to the others by the heat flux, and we gave that sum's delta function a Gaussian's standard deviation of 1.2 meV, which is four spacings of the lower half of the modes. The modes have Bose–Einstein statistics, and the structure is frozen at every temperature. Anharmonicity, the long free paths of sound waves, any electrons' heat and a film's interfaces are left out.", "known_error": "It usually reads low, and it failed its check on films. For about 55 bulk oxide glasses at room temperature, it gave a median 0.8 of the measured value, and 0.65 to 1.1 for eight in ten. About a quarter of those were measured as diffusivities, which we multiplied by our own heat capacities. For 19 oxide and nitride films the median was 0.8 too, but that range was 0.5 to 1.6, and it predicted the changes between one laboratory's films no better than assuming none. In–Zn and In–Ga–Zn oxides read 0.45 to 0.75, and no oxide of Hf or Zr could be checked. Other temperatures are nearly unchecked, and the cold values can be much lower still, as Si₃N₄'s was at 100 K.", "at_300_k_w_per_m_k": 1.08, "along_x_y_and_z_at_300_k_w_per_m_k": [1.07, 1.1, 1.06], "by_temperature_w_per_m_k": {"100 K": 0.5, "150 K": 0.721, "200 K": 0.881, "250 K": 0.995, "300 K": 1.08, "400 K": 1.18, "500 K": 1.24, "600 K": 1.28}}, "dielectric_response": {"method": "Perturbation theory in r²SCAN+rVV10 by our DFT code, on a shifted 2×2×2 mesh, with the ions' part from the harmonic modes at Γ. One soft mode can dominate that part in a cell.", "known_error": "These weren't themselves checked against measurements. In 356 oxide cells both constants were a median 2% above those of a method in VASP, whose static constant erred by about 25% against measured oxides. That one was 1.6 to 1.8 times too high for five of nine films with much La or Zr, and only 0.4 to 0.6 of the four highest measured constants, those of Nb₂O₅, SrTa₂O₆, LaLuO₃ and a bismuth borate.", "electronic_dielectric_constant": 5.04, "static_dielectric_constant": 24.1, "mean_born_charges_e": {"O": -2.54, "Sr": 2.79, "Ti": 5.05}}, "run_times": ["r²SCAN+rVV10 relaxation, perturbation theory with a field and Allen–Feldman sums in our DFT code (98 atoms): 550 s on 16 vCPUs (Intel Xeon)."]}